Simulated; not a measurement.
{"formula": "CuIn2PS2", "space_group": "I-4m2", "property": "point defect", "of": {"defect": "Mg on Cu's site"}, "method": {"name": "r²SCAN supercell at one k-point, searched from several starting structures in PBEsol, corrected for its size, and set against HSE06's band edges", "program": "VASP 6.6.1, with our DFT code for the band edges and the permittivity, and pydefect 0.10.1 for the correction", "known_error": "Twenty donors' levels were 0.15 eV from measured ones on average, but the seven deeper than 0.1 eV were 0.4 off and the worst 1.4; formation energies were 0.5 eV off for Schottky and Frenkel pairs, nearly all in halides, and a like calculation of neutral oxygen vacancies was 0.8 eV off."}, "notes": ["The remaining notes are on the crystal's structure and ground state.", "r²SCAN puts Cu's and Ag's filled d levels too high, so such a compound's gap is typically 0.6 to 1.1 eV too narrow, and can close."], "caution": "Some of these results are doubtful; see the notes after them.", "structure": {"cell": {"a": 4.039, "c": 16.707}, "sites": [["Cu", "2a", 0, 0, 0], ["In", "4e", 0, 0, 0.3409], ["P", "2c", 0, 0.5, 0.25], ["S", "4f", 0, 0.5, 0.5699]], "relaxed_in": "r²SCAN", "starting_structure": "a calculated one, made by putting other elements into a structure from the Materials Project or the Crystallography Open Database and relaxing it with the learned potential PET-OMat"}, "values": {"host_band_gap_eV": 0.98, "stable_charges": [1, 0], "transition_levels": [{"charges": "+1/0", "above_valence_band_eV": 0.97, "below_conduction_band_eV": 0.01, "kind": "shallow donor"}], "formation_energy_with_fermi_level_at_valence_band_top_eV": {"+1": -0.6, "0": 0.36}, "formation_energy_with_fermi_level_in_mid_gap_eV": -0.12, "growth_for_these_energies": {"favours_the_defect": "most", "chemical_potentials_from_elements_at_0_K_eV": {"Mg": -2.2, "Cu": 0.0}, "in_equilibrium_with": ["the phases into which the crystal would decompose, in its place", "elemental Cu", "solid CuInS₂ from the Materials Project", "solid MgIn₂S₄ from the Materials Project"]}}, "ground_state": {"method": "r²SCAN", "program": "our DFT code", "energy_above_hull_meV_per_atom": 16, "magnetic_order": "none"}, "notes_on_the_results": {"notes": ["Charges from +1 to −1 were calculated, in a supercell of 54 atoms whose images lie 12.0 Å apart. There, at one mean-value k-point, away from Γ, VASP relaxed seven defect structures with PBEsol, and then, with r²SCAN, the best at each charge that the defect held. A relaxation stops, often at its first step in the second functional, once it is predicted to gain under 4 meV more in the first or 8 meV in the second, and that gain is counted. One that runs out of steps may have up to 50 meV left. The size correction (after Kumagai and Oba) uses a static permittivity of 11.1 to 11.8 by axis, from our DFT code's perturbation theory with r²SCAN. That functional gives this crystal a direct gap of only 0.22 eV, so the permittivity is a rough one, from a coarse k-mesh that avoids the points of high symmetry.", "Aligned by the mean electrostatic potential, HSE06's valence-band top lies 0.64 eV below r²SCAN's, and its conduction-band bottom 0.10 eV above r²SCAN's, whose gap is 0.24 eV with the supercell's settings. Unless it is said below, a deep level stays put while those edges move, so its depth changes by that edge's shift.", "The level (+1/0) is shallow: no deeper state of its electron was found by a search that began in PBEsol, and a hydrogen-like model with a calculated band mass of 0.11 free-electron masses binds it by roughly 0.011 eV.", "At a charge of +1, it has 4 S at 2.45 Å, where Cu had 4 S at 2.33 Å.", "These energies put the crystal 16 meV per atom above its competing phases of other formulas, which is within the functional's error, so it is taken as level with them, which narrows the chemical potentials' range or fixes them.", "At a charge of −1 the extra electrons spread widely from each of the search's usual starting structures that settled in PBEsol, whose conduction band lies too low. So two distorted starting structures were relaxed again at a k-point where that band lies 0.77 eV higher. None gave a settled structure with those electrons localised in the gap. A DX centre isn't ruled out.", "With the Fermi level less than 0.60 eV above the valence-band top its energy is below zero, so it would form until it had pushed the Fermi level back.", "With so narrow a gap in r²SCAN the bands are far from parabolic, so the band mass is rough, and so is a shallow level's depth. Only the nearest neighbours are listed, so longer bonds may be left out."]}, "run_times": {"this_property": ["Our DFT code, r²SCAN single point (6 atoms, 64 k-points): 7 s on 4 vCPUs (AMD EPYC).", "Our DFT code, HSE06 single point with band energies, 2 runs (6 atoms, 147 k-points): 39 s (bands at 1 k-point) and 53 s (bands at 3 k-points) on 16 vCPUs (AMD EPYC).", "Our DFT code, HSE06 single point (6 atoms, 147 k-points): 48 s on 16 vCPUs (Intel Xeon).", "Our DFT code, r²SCAN single point with band energies (6 atoms, 147 k-points, bands at 4 k-points): 7 s on 4 vCPUs (AMD EPYC).", "Our DFT code, r²SCAN DFPT permittivity and Born charges with their ground state (6 atoms, 64 k-points): 2.6 min on 4 vCPUs (AMD EPYC).", "Our DFT code, r²SCAN DFPT Γ-point phonons with their ground state (6 atoms, 64 k-points): 11 min on 4 vCPUs (AMD EPYC).", "pydefect, finite-size charge corrections, 6 runs: 2 to 3 s each on 4 vCPUs, summing to 14 s.", "Its runs, timed or not, include those on the perfect crystal, and any on an element, but not those behind its hull of competing phases."]}}